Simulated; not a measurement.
{"step": "Al(CH3)3F* → Al(CH3)3* + F*", "face": "Al₃Ta(110)", "about": "Part of a network of reactions for the thermal atomic layer deposition of Al3Ta on itself. The slab was cut from the crystal at rev-vdW-DF2's lattice (a = 3.846, c = 8.550 Å), and is 8.1 Å thick, with its lowest 57% of atoms held and Al outermost. In rev-vdW-DF2 it had the lowest surface energy of 23 endings of 9 low-index faces that aren't polar, each in its smallest cell, at chemical potentials midway between those of the film's equilibria with its two neighbouring solids. In rev-vdW-DF2's tests of this slab with Cl, CO and an adatom, a finer k-mesh than the energies' moved an energy of adsorption by up to 0.01 eV (0.7%), a wider cell (where the site was the same) by 0.01 eV (0.6%), and more held layers by 0.04 eV (2.3%), where the percentages are of those energies' mean size.", "method": "Plane-wave PAW DFT in our DFT code. rev-vdW-DF2 made the structures and vibrations, from starts that learned potentials proposed, and r²SCAN+rVV10, optB88-vdW and RPBE are single points on those structures. optB88-vdW is close kin to rev-vdW-DF2, so their agreement shows little, and RPBE has no dispersion, so it binds large fragments too weakly. A star marks what is adsorbed. Each fragment is alone in its cell on a clean face, where a film that grows is crowded and rough. Energies are electronic, with no zero-point energy unless they say so. The slab is Al66Ta18, with its lowest 48 atoms held, in a cell of 1.40 nm² by 27.5 Å, with a dipole correction. Its k-mesh is 2×2 shifted for structures and 3×3 for energies, which are extrapolated from a Gaussian smearing of 0.2 eV. Each energy had a search for lower electronic states. rev-vdW-DF2's also tested for a magnet, and the other methods have spin only where it found one. Wavenumbers are with the slab held still, so by the reduced mass the stretch of a bond to one of its atoms is too low, by up to about half where that atom is much the lighter. Reactants and products are each at their lowest found, and apart, from runs that aren't among those timed here. For a metal complex that any cycle doses, a whole silane, H2, O2, O3 and N2O, that is only among the forms in which it lands from the gas. Atoms count as bonded within 1.22 times the sum of their covalent radii plus 0.1 Å, and hollows of different stacking aren't told apart.", "search": "The learned potential PET-MAD began 18 scans and 40 guesses with the bonds half made, and refined the lowest, which it also tried at 24 other places. Another learned potential climbed from 32 copies of the lowest tops. DFT tried 4 of the lowest paths, and a lower one may exist. Moves between sites and conformers are taken to be faster than the step. One calculator jumped between all these structures, which is the likely cause of any warning on its trajectory's energy.", "known_errors": ["Against 15 barriers of small molecules on Ru, Rh, Ir and NiAl, derived from measurements (three are those of functionals that match molecular beams, one of them RPBE), the mean absolute error was 0.41 eV (46% of the mean size) in rev-vdW-DF2, 0.50 (55%) in r²SCAN+rVV10, 0.35 (39%) in optB88-vdW and 0.16 (18%) in RPBE. On average rev-vdW-DF2 put the 7 from the gas 0.56 eV (77%) too low, the 5 splittings on the surface 0.29 eV (31%) too low and the 3 recombinations 0.28 eV (22%) too high. In rev-vdW-DF2, 29 differences between them of over 0.2 eV (0.87 on average) were 58% off, and 86% had the right sign. So rev-vdW-DF2 missed our pass mark (0.2 eV and 25%, with differences under 50% off and 85% right in sign). RPBE met it. Trends between faces are barely tested. No measured case had a halogen, a precursor or a large ligand, or was on Mo or a silicide.", "In all 26 whole reactions that were checked against tabulated enthalpies (of metal halides, carbonyls and RuO₄), all four methods put the way from the gaseous precursor to the film too far uphill, by a mean 1.6 to 1.9 eV a molecule (47% to 57% of the mean size). Their spread doesn't show this error, and how it's shared among the steps is unknown.", "A random 162 steps were searched again on PET-MAD alone, about three times as hard and from another seed. In rev-vdW-DF2 its top was over 0.1 eV lower (about 14% of a typical barrier) in 24, and that much higher in 11. Only 10 of the lower ones were converged saddles that lead to the products, and those were at most 0.5 eV lower.", "As a test of the program alone, VASP made r²SCAN+rVV10 single points on the same structures for 1099 steps of smaller fragments without spin. Its barriers differed from our DFT code's by a mean 0.004 eV (0.6% of their mean size), and by at most 0.03."], "outcome": "On the lowest proposed path DFT couldn't converge this step's saddle, so the barrier is only an estimate, which may be too high or too low. The top is no stationary point: DFT relaxed it with its reacting coordinates held where PET-MAD's path was highest, and with springs on any other bond within the adsorbate that was about to part. ", "reaction_energy_eV": {"rev-vdW-DF2": -0.04, "r²SCAN+rVV10": -0.17, "optB88-vdW": 0.13, "RPBE": 0.19, "range": "0.36 eV, 272% of their mean size (0.30 eV without RPBE)", "signs": "differ"}, "in_rev-vdW-DF2": {"apart": {"Al(CH3)3F*": "F to 1 Al", "Al(CH3)3*": "Al to 2 Al and 1 Ta; C to 1 Al (×2)", "F*": "F to 2 Al"}, "at_the_top": {"bonds_to_the_slab_Å": {"F14–Al(s)": [1.92, 1.93]}, "own_bonds_Å": {"Al1–C2": 1.97, "Al1–C6": 1.98, "Al1–C10": 1.97}, "bader_charge_e": -1.06, "bader_charges_e": {"Al1": 2.25, "C2": -0.71, "C6": -0.72, "C10": -0.72, "F14": -1.0}, "work_function_eV": {"clean": 4.01, "with_it": 4.17}, "largest_move_of_a_slab_atom_Å": 0.08, "wavenumbers_cm-1": "40i 25 31 54 73 89 98 116 127 142 163 167 179 194 344 504 529 545 561 609 643 676 722 729 1160 1172 1182 1388 1391 1393 1399 1401 1406 2893 2907 2916 2950 2968 2972 2977 2998 3013", "structure_Å": "Al1 0.00 0.00 3.43; C2 1.22 -1.43 4.02; H3 0.73 -2.41 4.09; H4 1.65 -1.19 5.01; H5 2.08 -1.53 3.34; C6 0.83 1.79 3.26; H7 1.76 1.76 2.68; H8 1.12 2.15 4.27; H9 0.17 2.56 2.83; C10 -1.96 -0.14 3.42; H11 -2.38 0.33 4.33; H12 -2.33 -1.18 3.40; H13 -2.41 0.40 2.57; F14 -0.27 -2.03 1.42; Al(s) 1.10 -1.84 0.07; Al(s) -1.63 -1.83 0.07"}}, "run_times": ["a search for a fragment's poses with the learned potential PET-MAD (98 atoms): 1,341 s on 16 vCPUs (Intel Xeon).", "a search for a step's saddles with the learned potential PET-MAD (98 atoms): 1,338 s on 16 vCPUs (AMD EPYC).", "rev-vdW-DF2 search for a saddle and its ends in our DFT code, with the learned potential PET-MAD choosing the steps (98 atoms): 3,925 s on 16 vCPUs (Intel Xeon).", "rev-vdW-DF2 relaxation of a slab in our DFT code (84 atoms): 35 s on 16 vCPUs (AMD EPYC).", "rev-vdW-DF2 single point on a slab in our DFT code, with a search for lower electronic states, 3 runs (84 to 98 atoms): 17 to 948 s each on 16 vCPUs (AMD EPYC, Intel Xeon).", "r²SCAN+rVV10 single point on a slab in our DFT code, with a search for lower electronic states, 2 runs (84 to 98 atoms): 101 to 160 s each on 16 vCPUs (AMD EPYC).", "optB88-vdW single point on a slab in our DFT code, with a search for lower electronic states, 2 runs (84 to 98 atoms): 38 to 66 s each on 16 vCPUs (AMD EPYC).", "RPBE single point on a slab in our DFT code, with a search for lower electronic states, 2 runs (84 to 98 atoms): 43 to 58 s each on 16 vCPUs (AMD EPYC).", "searches for saddles and their ends with a learned potential, and not DFT (98 atoms): 16 s on one shared H100.", "rev-vdW-DF2 force constants of an adsorbate by finite differences in our DFT code, 3 runs (98 atoms): 578 to 1,566 s each on 16 vCPUs (AMD EPYC, Intel Xeon)."]}